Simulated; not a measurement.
{"formula": "Zn3BeS4", "space_group": "I-42m", "property": "electronic permittivity and Born charges", "method": {"name": "HSE06 perturbation theory, with the ions held, on the structure from r²SCAN", "program": "dft", "known_error": "In our tests of HSE06 on 19 crystals without moments, the electronic permittivity was typically 2% from the measured one, and at worst 35% too low."}, "notes": ["Those differ slightly, which adds to the error of any difference between the runs, and can by itself fail a check.", "The indices and the reflectance, at normal incidence, hold well below the gap and above the vibrations, and the polarisability is by Clausius and Mossotti's relation. A single permittivity is a mean over directions, and the single index and the reflectance follow from the mean electronic permittivity. The principal indices are listed lowest first, and the birefringence is their spread.", "Tensors have x along a and y in the plane of a and b, and a Born tensor is that of the atom at its site's listed position, with a row for each direction of the field. An element's sites are numbered in the structure's order.", "The structure's stability wasn't tested in HSE06.", "The remaining notes are on the crystal's structure and ground state.", "The gap in r²SCAN is typically 20 to 30% too narrow, by our tests."], "caution": "Some of these results are doubtful; see the notes after them.", "structure": {"cell": {"a": 5.262, "c": 10.485}, "sites": [["Zn", "2a", 0, 0, 0], ["Zn", "4d", 0, 0.5, 0.25], ["Be", "2b", 0, 0, 0.5], ["S", "8i", 0.2329, 0.2329, 0.382]], "relaxed_in": "r²SCAN", "starting_structure": "a calculated one from the Alexandria database"}, "values": {"electronic_permittivity": 5.11, "refractive_index": 2.26, "principal_refractive_indices": [2.257, 2.263, 2.263], "birefringence": 0.006, "reflectance_below_the_gap": 0.15, "electronic_polarisability_Å3_per_formula_unit": 20.0, "electronic_permittivity_tensor": [[5.12, 0, 0], [0, 5.12, 0], [0, 0, 5.09]], "born_charges_e": [{"site": "Zn1", "mean": 2.01, "tensor": [[2.08, 0, 0], [0, 2.08, 0], [0, 0, 1.85]]}, {"site": "Zn2", "mean": 1.97, "tensor": [[1.94, -0.08, 0], [0.08, 1.94, 0], [0, 0, 2.04]]}, {"site": "Be", "mean": 1.76, "tensor": [[1.77, 0, 0], [0, 1.77, 0], [0, 0, 1.75]]}, {"site": "S", "mean": -1.93, "tensor": [[-1.93, -0.07, 0.1], [-0.07, -1.93, 0.1], [0.07, 0.07, -1.92]]}]}, "ground_state": {"method": "r²SCAN", "program": "dft", "energy_above_hull_meV_per_atom": 12, "magnetic_order": "none"}, "notes_on_the_results": {"notes": ["The field's k-mesh was a little too coarse. So HSE06's response is corrected by two thirds of the change that r²SCAN shows from that mesh to a converged one, since HSE06's electronic permittivity changed by about that share in our tests. Uncorrected, the mean electronic permittivity is 5.07."]}, "run_times": {"this_property": ["HSE06 single point (8 atoms, 16 k-points): 6 s on 16 vCPUs (AMD EPYC).", "HSE06 DFPT permittivity and Born charges with their ground state, 2 runs (8 atoms): 2.2 min (16 k-points) and 7.1 min (75 k-points) on 16 vCPUs (AMD EPYC).", "r²SCAN DFPT permittivity and Born charges with their ground state (8 atoms, 75 k-points): 55 s on 4 vCPUs (AMD EPYC).", "r²SCAN DFPT permittivity and Born charges with their ground state (8 atoms, 75 k-points, 75-point k-mesh for the density and further k-points of its own for the field's response): 20 s on 4 vCPUs (Intel Xeon).", "Together these used 2.6 vCPU-hours."]}}